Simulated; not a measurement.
{"formula": "Ce2MnN3", "space_group": "Immm", "property": "Bader charges", "method": {"name": "r²SCAN, with Bader's analysis of the density", "program": "our DFT code", "known_error": "In our tests on over 100 crystals, our DFT code's and VASP's mean charges of an element differed by 0.01 e in the median, and by about 0.3 e at most, in perchlorates, where our DFT code's match a calculation with all the electrons."}, "notes": ["Sites are numbered by element in the order of the structure's list, and are given only where an element's atoms differ by 0.05 e or more.", "A Bader charge is not an oxidation state: in a salt it's usually smaller, and in an alloy it also counts how the atoms share the space.", "Our own script averages the atoms' charges, and gives any maximum of the density on a bond between two like atoms of a non-metal or metalloid to those atoms.", "Electrons between the atoms, as in an electride, count as an atom's unless the density has a maximum there.", "The remaining notes are on the crystal's structure and ground state.", "r²SCAN leaves the 4f electron of trivalent Ce at the Fermi level, which can make an insulator a metal. A partly filled 4f shell has several states in r²SCAN, and a calculation can end in one that is up to 0.1 eV per atom above the lowest.", "r²SCAN can give a metal moments that are too large, or that the real one lacks, and can choose the wrong order."], "structure": {"cell": {"a": 3.492, "b": 3.786, "c": 12.468}, "sites": [["Ce", "4i", 0, 0, 0.353], ["Mn", "2a", 0, 0, 0], ["N", "2d", 0.5, 0, 0.5], ["N", "4i", 0, 0, 0.1628]], "relaxed_in": "r²SCAN", "starting_structure": "a measured one from the Crystallography Open Database"}, "values": {"mean_charges_e": {"Ce": 1.88, "Mn": 1.01, "N": -1.59}, "charges_of_unlike_sites_e": {"N1": -1.55, "N2": -1.62}, "mean_basin_volumes_Å3": {"Ce": 16.8, "Mn": 11.4, "N": 12.5}}, "ground_state": {"method": "r²SCAN", "program": "our DFT code", "energy_above_hull_meV_per_atom": 0, "magnetic_order": "antiferromagnetic"}, "run_times": {"this_property": ["Our DFT code, r²SCAN single point with Bader charges (12 atoms, 560 k-points, spin-polarised): 50 s on 16 vCPUs (AMD EPYC)."]}}